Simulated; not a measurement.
{"formula": "MnB", "space_group": "I4_1/amd", "property": "relaxed structure and formation energy", "method": {"name": "r²SCAN", "program": "dft", "known_error": "On magnetic metals in our tests, it missed measured formation enthalpies by 0.08 eV per atom and volumes by 2% on average. Its competing phases and elements may have used one too. Put on one zero, their energies agreed within 0.13 meV per atom in nine of ten, but about one magnetic run in fifty ended in another state."}, "notes": ["A learned potential took the relaxation's first steps, and DFT finished it. No distortion of lower symmetry was looked for, except any that an order of spins or orbitals brings, so the crystal may be unstable against one.", "The hull is built from a list of measured and predicted phases of these elements, in the same method. Most of those were relaxed by a learned potential and then loosely by DFT, which in a few left the potential's cell as it was.", "In our tests the cohesive energies of 22 transition metals missed by 0.4 eV per atom on average, and a compound carries its elements' errors in proportion.", "The states at the Fermi level are averaged over about 0.1 eV.", "The formation energy is relative to antiferromagnetic δ-Mn (lower in r²SCAN than its usual form) and α-rhombohedral B.", "r²SCAN can give a metal moments that are too large, or that the real one lacks, and can choose the wrong order."], "structure": {"origin_choice": 2, "cell": {"a": 2.962, "c": 15.304}, "sites": [["Mn", "8e", 0, 0.25, 0.0723], ["B", "8e", 0, 0.25, 0.2159]], "relaxed_in": "r²SCAN", "before_relaxation": {"source": "a guess, made by putting other elements into another crystal's structure, and relaxing or resizing it with learned potentials", "space_group": "I4_1/amd", "origin_choice": 2, "cell": {"a": 2.966, "c": 15.369}, "sites": [["Mn", "8e", 0, 0.25, 0.0726], ["B", "8e", 0, 0.25, 0.2163]]}}, "values": {"formation_energy_eV_per_atom": -0.456, "energy_above_hull_meV_per_atom": 12, "cohesive_energy_eV_per_atom": 5.17, "band_gap_eV": 0.0, "states_at_fermi_level_per_eV_per_atom": 0.29, "unenhanced_sommerfeld_coefficient_mJ_per_K2_per_mol_of_atoms": 0.68, "density_g_per_cm3": 6.5, "volume_Å3_per_atom": 8.39, "magnetic_order": "ferromagnetic", "kind_of_order_is_decided_in_this_method": true, "net_moment_μB_per_formula_unit": 2.19, "dimensions_of_bonding": 3, "is_polar": false, "nearest_neighbours_Å": {"B–B": 1.81, "Mn–B": 2.17}, "neighbours": {"Mn": "7 B (4 at 2.17 and 3 at 2.20 Å) and 10 Mn (4 at 2.64, 2 at 2.66 and 4 at 2.96 Å)", "B": "2 B at 1.81 Å (110° apart) and 7 Mn (4 at 2.17 and 3 at 2.20 Å)"}, "lowest_mixture_of_other_formulas": [{"formula": "Mn5B6", "space_group": "Cmmm", "share_of_atoms": 0.733, "formation_energy_eV_per_atom": -0.416, "structure_is_by_analogy": true}, {"formula": "Mn5B3", "space_group": "I4/mcm", "share_of_atoms": 0.267, "formation_energy_eV_per_atom": -0.309, "structure_is_by_analogy": true}], "energy_above_that_mixture_meV_per_atom": -69}, "measured": ["Measured on MnB (Pnma): Sommerfeld coefficient 2.74 mJ/(K²·mol of atoms).", "Measured on MnB (Pnma): band gap 0 eV (a metal, no gap).", "Measured on MnB (orthorhombic, Pnma): density 6.36 g/cm³ (theoretical density).", "Measured on MnB (FeB type, Pnma): density 6.37 g/cm³ (X-ray density, X-ray diffraction).", "Measured on MnB (orthorhombic, Pnma): density 6.45 g/cm³ (298 K).", "Measured on MnB (orthorhombic, Pnma): formation enthalpy -75.3 kJ/mol (298.15 K).", "Measured on MnB (orthorhombic, Pnma): formation enthalpy -75.3 kJ/mol, or -0.39 eV/atom (298.15 K).", "Measured on MnB (Pnma): formation enthalpy -75.3 kJ/mol (298 K).", "Measured on MnB (Pnma): saturation moment per atom 0.9182 μB (powder, magnetometry).", "Measured on MnB (Pnma): saturation moment per atom 0.96 μB (extrapolated to 0 K).", "Measured on MnB (Pnma): saturation moment per atom 0.96 μB.", "Measured on MnB (Pnma): volume 8.58 Å³/atom (diffraction).", "Measured on MnB (Pnma): volume 8.59 Å³/atom (300 K, diffraction)."], "notes_on_the_results": {"notes": ["The crystal lies 12 meV per atom above another structure of this formula, a measured one (COD 4003013) in space group Pnma. That structure has a formation energy of −0.468 eV per atom and 8.3 Å³ per atom, and is listed with 8 atoms in its primitive cell. On its own mesh of k-points, that structure's gap is zero in r²SCAN.", "The relaxed crystal is itself among the listed phases, one built by analogy with a form of CrB.", "Its electrons could fill whole bands, but these overlap the next by at least 1.08 eV."]}, "run_times": {"relaxation_and_ground_state": ["The learned potential PET-OMat, first guess at the structure, which DFT may not use (8 atoms): 7 s on 4 vCPUs (Intel Xeon).", "r²SCAN single point, 14 runs (8 atoms): from 7 s (128 k-points, spin-polarised) to 17 s (1,600 k-points, spin-polarised) on 4 vCPUs (AMD EPYC), summing to 2.8 min.", "r²SCAN single point, 9 runs (spin-polarised): from 9 s (16 atoms, 400 k-points, light settings) to 20 s (32 atoms, 200 k-points, light settings) on 16 vCPUs (AMD EPYC), summing to 1.8 min.", "r²SCAN relaxation, 5 runs (spin-polarised): from 13 s (8 atoms, 675 k-points, 6 steps) to 25 s (32 atoms, 140 k-points, 6 steps) on 16 vCPUs (AMD EPYC), summing to 98 s.", "r²SCAN single point with band energies (8 atoms, 1,600 k-points, bands at 292 k-points, spin-polarised): 12 s on 16 vCPUs (AMD EPYC).", "Together these used 70 vCPU-minutes."]}}